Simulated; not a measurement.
{"formula": "Ba2V2O7", "space_group": "P-1", "property": "core-level binding energy in X-ray photoemission", "of": {"line": "V 2p3/2"}, "method": {"name": "HSE06 without the valence electrons' spin–orbit coupling, with a core electron taken out of one atom in a supercell of 88 atoms, and the valence electrons relaxed (ΔSCF)", "program": "dft", "known_error": "In our tests without moments, this calculation in HSE06 put 15 measured lines of elements past Ti too low by 0.4 to 2.8 eV, so only differences between one element's crystals should be set against measurements."}, "notes": ["The hole leaves the supercell charged. The DFT code adds 0.52 eV for its periodic images, with the electrons' permittivity of 3.3 to 3.5 that it gives in r²SCAN.", "Counted from the valence band's top, an energy tells as much of that top as of the atom's charge, and a spectrum that is counted from the Fermi level would lie higher.", "The sites of V are numbered as the structure lists them, and a value without a site is the mean over its atoms.", "The energies are the calculation's own, with no measured line to set their scale. In the supercell, the DFT code's search for a lower state of the electrons was off. Satellites, vibrations and surfaces are left out.", "The remaining notes are on the crystal's structure and ground state.", "In our tests on thirteen oxides of pentavalent V, the gap in r²SCAN was from 13% narrower than the measured one to 30% wider, and more often wider."], "caution": "The crystal's structure or ground state is in some doubt; see the notes after the results.", "values": {"binding_energy_from_the_valence_band_top_eV": 513.83, "binding_energy_from_the_valence_band_top_by_site_eV": {"V1": 513.8, "V2": 513.93, "V3": 513.79, "V4": 513.79}, "counted_from": "the valence band's top"}, "structure": {"cell": {"a": 7.337, "b": 7.343, "c": 13.572, "alpha": 80.78, "beta": 87.63, "gamma": 89.58}, "sites": [["Ba", "2i", 0.0863, 0.3308, 0.1576], ["Ba", "2i", 0.229, 0.741, 0.345], ["Ba", "2i", 0.3303, 0.2845, 0.8582], ["Ba", "2i", 0.3604, 0.8704, 0.6416], ["V", "2i", 0.1575, 0.8092, 0.0842], ["V", "2i", 0.172, 0.1962, 0.4134], ["V", "2i", 0.23, 0.4011, 0.6036], ["V", "2i", 0.433, 0.8026, 0.8942], ["O", "2i", 0.0049, 0.3233, 0.9541], ["O", "2i", 0.0078, 0.1196, 0.3478], ["O", "2i", 0.0563, 0.9517, 0.1535], ["O", "2i", 0.0911, 0.2853, 0.5249], ["O", "2i", 0.0935, 0.4419, 0.701], ["O", "2i", 0.2912, 0.6626, 0.1586], ["O", "2i", 0.2951, 0.3526, 0.3358], ["O", "2i", 0.2977, 0.9228, 0.9782], ["O", "2i", 0.2992, 0.6676, 0.8361], ["O", "2i", 0.3147, 0.0165, 0.4473], ["O", "2i", 0.3127, 0.598, 0.5393], ["O", "2i", 0.3975, 0.2603, 0.6536], ["O", "2i", 0.3973, 0.3173, 0.0477], ["O", "2i", 0.4803, 0.0331, 0.1957]], "relaxed_in": "r²SCAN", "starting_structure": "a calculated one from the Materials Project"}, "ground_state": {"method": "r²SCAN", "program": "dft", "energy_above_hull_meV_per_atom": 0, "magnetic_order": "none"}, "notes_on_the_results": {"notes": ["The same calculation in plain r²SCAN gives a mean of 516.99 eV. Part of that difference is the core's own, and alike in all of the element's crystals.", "The remaining notes are on the crystal's structure and ground state.", "Learned potentials relaxed some other structures of this formula and put them higher, and DFT didn't calculate them, so one may still be lower."]}, "run_times": {"this_property": ["HSE06 single point (44 atoms, 8 k-points): 5.4 min on 16 vCPUs (AMD EPYC).", "r²SCAN DFPT permittivity and Born charges with their ground state (44 atoms, 18 k-points): 6.8 min on 16 vCPUs (AMD EPYC).", "pydefect, image-charge correction: 3 s on 4 vCPUs (Intel Xeon).", "HSE06 ΔSCF core-level binding energy from a ground state and a spin-polarised core-hole run, 4 runs (88 atoms, 4 k-points): 53 to 80 min each on 32 vCPUs, summing to 4.1 h.", "r²SCAN single point (44 atoms, 8 k-points): 17 s on 4 vCPUs (AMD EPYC).", "r²SCAN ΔSCF core-level binding energy from a ground state and a spin-polarised core-hole run, 4 runs (88 atoms, 4 k-points): 81 s to 1.8 min each on 16 vCPUs (AMD EPYC), summing to 6.3 min.", "Together these used 137 vCPU-hours."]}}